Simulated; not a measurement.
{"property": "XPS core-level shifts at a defect", "host": "silicon", "formula": "Si", "space_group": "Fd-3m", "defect": "Rh on a site of Si", "symbol": "Rh_Si(+1)", "charge": 1, "series": ["Core-level shifts of the host's atoms around a guest on a site of Si in silicon"], "method": "Every value is calculated by DFT, and not measured, in the plane-wave PAW program VASP 6.6.1. The cell has 216 sites, on a lattice from r²SCAN in our DFT code, with one mean-value k-point, a cutoff of 320 eV and the PAW files Rh_pv and Si_GW. The start is the lowest state of this charge in an earlier search of many sites, shapes and spins, in r²SCAN and HSE06. Its relaxation is in the meta-GGA r²SCAN, as a closed shell. That state's bonds, charges and core levels are used to choose at most three atoms, within 5.5 Å of the defect. On that structure, r²SCAN, the screened hybrid HSE06 and the GGA PBEsol give each one's binding energy as the difference of two total energies (ΔSCF), without and with a whole core hole. Its electron leaves the cell, the valence electrons relax, and the atoms and the other core electrons are held. The hole has no spin, and there is no spin–orbit coupling. Such an energy holds a constant of the PAW file, so only its shift is given, from a reference in the same supercell. Our own code aligns each cell with the perfect one by its far atoms' core levels, and takes out the potential of a charged defect's images, as Kumagai and Oba's point charges (Phys. Rev. B 89, 195205) in the crystal's calculated static permittivity. The warm-ups start from neutral atoms' density, which in a charged cell draws a harmless warning from VASP's mixer (BRMIX).", "definitions": "A positive shift is to a higher binding energy. It's that between two peaks of one sample, with one Fermi level, in the limit of few defects. A defect that moves the Fermi level also moves all the peaks together, which isn't counted. A charged defect's own potential is counted, with no screening by free carriers or by a nearby defect of the other sign. The initial-state part is from the Kohn–Sham core level in the ground state, and the screening part is the rest, which is negative where the electrons screen the hole better than at the reference. The final state is the one that an SCF with a closed shell reached, and there are no satellites, widths or intensities. Few atoms lie beside a dilute defect, so a shift doesn't show that its peak could be seen. A small v is a vacancy.", "lab_check": "This method missed its lab check, whose mark was a mean miss of 25%. On 36 shifts of a host's atom with one or two known bonds changed, r²SCAN's mean miss was 0.63 eV, or 56% of the measured shifts' mean size (59% in HSE06 and 52% in PBEsol). Of the 34 that were measured at 0.3 eV or more, it gave 33 the right sign and 1 almost no shift, but it gave the smaller shift of Si–H in silicon the wrong sign. All are lines of O, C, Si, Ge or As, so no metal's line was checked, and none was measured at a lone defect in a bulk crystal. They are of the same bond at a surface, at an interface or in a film, where its strain, screening and charge differ. Our shift was too large in 13 of the 14 where our defect was charged (mostly O–H), and too small in 15 of the 22 where it was neutral. On 6 shifts between two forms of a guest, mostly in heavily doped or implanted samples, r²SCAN's mean miss was 2.55 eV (89%), with every sign right. Most of that miss is from two shifts in SiO₂ between forms of opposite charge, which it made about 2.5 times too large.", "known_error": "In our tests in r²SCAN, a cell about twice as large moved 35 shifts at 16 charged defects by a mean 0.02 eV (1.5% of their mean size) and at most 0.08, and 12 shifts at 6 neutral ones by a mean 0.04 eV (6%) and at most 0.15, at a deep defect in silicon. A cutoff of 600 eV with harder PAW files for the light elements moved 20 shifts by a mean 0.01 eV (0.7%). Like atoms' core levels in the perfect cells differ by up to 0.04 eV, and mostly by under 0.01, so a shift of under 0.1 eV means little. Searching 47 defects again, with three times the random moves, found a state that was over 0.1 eV lower at 5 of their 154 stable charges (3%), all in oxides.", "notes": ["With one k-point, atoms that should be alike beside a deep defect in silicon can differ in their places and shifts, and the most shifted of them is the one given. ", "In our tests on a few gas molecules, the frozen core of this PAW file for Si made Si 2p shifts about 10% larger than all-electron ΔSCF's in PySCF with bonds to F or Cl, and about 20% with bonds to O."], "lines": [{"line": "Rh 3d", "atom": "Rh1", "which": "the defect's own Rh", "neighbours_in_r²SCAN": "4 Si at 2.33 Å", "against": "the line of Rh_Si(-1) in the same crystal", "no_value": {"r²SCAN": "With the core hole, the far atoms feel about half of the usual charge or less, by a rough test of ours. So unless a filled defect level is only polarised, the valence band may have given the defect much of an electron, leaving a hole spread over the cell, whose energy this cell can't give."}}, {"line": "Si 2p", "atom": "Si2", "which": "the Si whose bonds the defect changes most, or one of several such, which is on or near a site of its own, 2.3 Å from the nearest part of the defect", "neighbours_in_r²SCAN": "1 Rh at 2.33 Å and 3 Si at 2.37 Å", "against": "the line of Si in the perfect crystal", "note": "With the hole the lowest empty level lies only 0.13 eV in PBEsol above the highest filled one, at this k-point. So some charge may have fallen towards that hole, or another final state may lie close by, and this shift is less sure.", "shift_eV": {"r²SCAN": 0.36, "HSE06": 0.44, "PBEsol": 0.32}, "agreement_between_methods": "The three methods agree on the sign. They span 0.12 eV, or 32% of their mean size.", "parts_in_r²SCAN_eV": {"initial_state": 0.49, "screening": -0.13}, "alignment_and_images_included_in_r²SCAN_eV": 0.19, "reference_sites_in_r²SCAN": [{"neighbours": "4 Si at 2.36 Å"}]}], "structure_in_r²SCAN": {"shape": "One Rh lies on a 4-fold site of Si, with 4 Si at 2.33 Å.", "largest_force_eV_per_Å": 0.02, "triplet_above_the_closed_shell_at_this_structure_and_k_point_eV": 0.77, "nearest_and_most_shifted_atoms": {"columns": "atom, x, y and z (Å from the defect's middle), and initial-state shift (eV; Rh 3d and Si 2p) from its own site in the perfect crystal, or for one of the defect's own atoms from its reference", "rows": ["Rh1 0.000 0.000 0.000 +1.11", "Si2 -1.343 -1.343 1.344 +0.49", "Si3 1.333 -1.369 -1.332 +0.45", "Si4 1.333 1.333 1.369 +0.45", "Si5 -1.367 1.334 -1.333 +0.45", "Si6 2.700 0.003 -2.700 +0.28", "Si7 2.701 2.701 -0.002 +0.28", "Si8 0.003 2.702 -2.701 +0.28", "Si9 -2.731 -0.035 -2.703 +0.29", "Si10 2.703 -0.035 2.732 +0.29", "Si11 -0.035 -2.732 -2.703 +0.28", "Si12 -2.732 2.704 0.035 +0.28", "Si13 2.704 -2.732 0.036 +0.28", "Si14 -0.036 2.704 2.732 +0.28", "Si15 0.006 -2.723 2.724 +0.27", "Si16 -2.724 -2.723 -0.006 +0.27"]}, "references": {"Rh_Si(-1)": "One Rh lies on a 4-fold site of Si, with 4 Si at 2.28 to 2.31 Å."}, "primitive_cell_Å": ["0.0000 2.7221 -2.7221", "-2.7221 -2.7221 0.0000", "0.0000 2.7221 2.7221"], "supercell_matrix": [[-3, -6, -3], [-3, 0, 3], [-3, 0, -3]], "nearest_image_Å": 16.3}, "run_times": ["r²SCAN relaxation in VASP, with core levels and a triplet's single point, 2 runs (216 atoms): 589 to 1,095 s each on 16 vCPUs (AMD EPYC).", "r²SCAN relaxation of the perfect cell in VASP, with core levels and Bader charges (216 atoms): 466 s on 16 vCPUs (AMD EPYC).", "r²SCAN single point in VASP, and its Bader charges in critic2 (216 atoms): 447 s on 16 vCPUs (Intel Xeon).", "r²SCAN single points without a core hole and with each, in VASP, from a semilocal warm-up, 3 runs (216 atoms): 488 to 1,311 s each on 16 vCPUs (AMD EPYC, Intel Xeon).", "HSE06 single point without a core hole, in VASP, from a semilocal warm-up, 2 runs (216 atoms): 1,251 to 1,408 s each on 16 vCPUs (AMD EPYC).", "HSE06 single point with a core hole, in VASP, from a semilocal warm-up, 2 runs (216 atoms): 870 to 1,112 s each on 16 vCPUs (AMD EPYC).", "PBEsol single points without a core hole and with each, in VASP, from a semilocal warm-up, 2 runs (216 atoms): 297 to 631 s each on 16 vCPUs (AMD EPYC).", "PBEsol single point without a core hole, in VASP, from a semilocal warm-up (216 atoms): 156 s on 16 vCPUs (AMD EPYC)."]}